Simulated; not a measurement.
{"formula": "RbDySnCl6", "space_group": "P312", "property": "relaxed structure and formation energy", "method": {"name": "r²SCAN+rVV10", "program": "our DFT code"}, "notes": ["A learned potential took the relaxation's first steps, and DFT finished it. No distortion of lower symmetry was looked for, except any that an order of spins or orbitals brings, so the crystal may be unstable against one.", "The values with spin–orbit coupling rest on a further run, with no atom moved. All the others leave it out.", "The hull is built from a list of measured and predicted phases of these elements, in the same method. Most of those were relaxed by a learned potential and then loosely by DFT, which in a few left the potential's cell as it was.", "Our list of phases has no other structure of this formula, so none was compared.", "Dy is calculated as trivalent, with its 4f electrons held in the core, so their moment and levels are left out. Its PAW file is pslibrary's, regenerated with an added f projector that was set by agreement with VASP.", "Holding 4f in the core leaves false steps in formation energy from one lanthanide to the next. The energy above the hull mostly cancels these steps. A frozen 4f shell overstates the lanthanides' contraction. In our r²SCAN tests against measured cells, insulators' volumes were typically 2% too large with Pr or Nd and 1 to 2% too small with Dy to Tm, against 0.5% too large with Y, La or Lu.", "The gap in r²SCAN+rVV10 is usually too narrow, but the 4f levels that are left out, above all Pr's and Tb's, can really lie inside a wide gap, and make the real one narrower still.", "With spin–orbit coupling a gap in r²SCAN+rVV10 is usually too narrow, so it needn't be nearer the real one than the gap without.", "Its values with spin–orbit coupling are our DFT code's without it, plus the changes that VASP finds in r²SCAN, since our DFT code can't add it with our PAW files that hold 4f electrons in the core."], "structure": {"cell": {"a": 7.211, "c": 6.633}, "sites": [["Rb", "1a", 0, 0, 0], ["Dy", "1d", "1/3", "2/3", 0.5], ["Sn", "1f", "2/3", "1/3", 0.5], ["Cl", "6l", 0.0202, 0.3833, 0.2711]], "relaxed_in": "r²SCAN+rVV10", "before_relaxation": {"source": "a calculated one from the Alexandria database", "space_group": "P312", "cell": {"a": 7.278, "c": 7.11}, "sites": [["Rb", "1a", 0, 0, 0], ["Dy", "1d", "1/3", "2/3", 0.5], ["Sn", "1f", "2/3", "1/3", 0.5], ["Cl", "6l", 0.0213, 0.3814, 0.2856]]}}, "values": {"formation_energy_eV_per_atom": -2.112, "energy_above_hull_meV_per_atom": 56, "band_gap_eV": 4.19, "gap_is_direct": false, "least_direct_gap_eV": 4.23, "density_g_per_cm3": 3.22, "volume_Å3_per_atom": 33.19, "magnetic_order_without_4f_moments": "none", "formation_energy_with_spin_orbit_eV_per_atom": -2.106, "band_gap_with_spin_orbit_eV": 3.99, "least_direct_gap_with_spin_orbit_eV": 3.99, "dimensions_of_bonding": 3, "is_polar": false, "nearest_neighbours_Å": {"Dy–Cl": 2.64, "Sn–Cl": 2.83, "Rb–Cl": 3.24}, "neighbours": {"Rb": "6 Cl at 3.24 Å [RbCl₆ octahedron, angles 85 to 92°]", "Dy": "6 Cl at 2.64 Å [DyCl₆ octahedron, angles 84 to 96°]", "Sn": "6 Cl at 2.83 Å [SnCl₆ octahedron, angles 78 to 96°]", "Cl": "1 Dy at 2.64 Å, 1 Sn at 2.83 Å and 1 Rb at 3.24 Å"}, "lowest_mixture_of_other_formulas": [{"formula": "RbDy2Cl7", "space_group": "Pnma", "share_of_atoms": 0.556, "formation_energy_eV_per_atom": -2.68, "structure_is_from": "the Materials Project"}, {"formula": "RbSn2Cl5", "space_group": "I4/mcm", "share_of_atoms": 0.444, "formation_energy_eV_per_atom": -1.53, "structure_is_by_analogy": true}], "energy_above_that_mixture_meV_per_atom": 56}, "notes_on_the_results": {"notes": ["Through its 6 Cl, Dy shares edges with 3 Sn. Through its 6 Cl, Sn shares edges with 3 Dy. That count leaves out Rb.", "The formation energy is relative to bcc Rb, hcp Dy (taken without spin, though weak 5d moments would lower that metal by about 20 meV per atom in r²SCAN with 4f frozen), grey Sn and Cl₂ molecules.", "No moments survive from a start with parallel spins.", "The band gap is indirect, from a point near k = (0.67, −0.33, 0.24) to A. The least direct gap lies at a point near k = (0.67, −0.33, 0.23). Here k is in the reciprocal axes of the conventional cell.", "In VASP's r²SCAN, the gap with spin–orbit coupling is 4.05 eV, against 4.25 eV without it. Its band edges weren't searched for again with spin–orbit coupling, so its gap with that may be too wide."], "on_the_method": {"known_error": "On compounds with a large volume per atom in our tests, it missed measured formation enthalpies by 0.06 eV per atom and volumes by 1.7% on average. Its competing phases and elements may have used any of our builds. Put on one zero, their energies agreed within 0.13 meV per atom in nine of ten, but about one magnetic run in fifty ended in another state."}}, "run_times": {"relaxation_and_ground_state": ["The learned potential PET-OMat, first guess at the structure, which DFT may not use (9 atoms): 8 s on 4 vCPUs (Intel Xeon).", "Our DFT code, r²SCAN+rVV10 single point, 2 runs (9 atoms): 20 s (150 k-points) and 24 s (4×4×4 k-mesh, spin-polarised) on 4 vCPUs (Intel Xeon).", "Our DFT code, r²SCAN+rVV10 relaxation (9 atoms, 4×4×4 k-mesh, 7 steps): 32 s on 4 vCPUs (Intel Xeon).", "Our DFT code, r²SCAN+rVV10 single point with band energies (9 atoms, 4×4×4 k-mesh, bands at 49 k-points): 5 s on 16 vCPUs (AMD EPYC).", "Our DFT code, r²SCAN+rVV10 single point with band energies (9 atoms, 4×4×4 k-mesh, bands at 16 k-points): 15 s on 4 vCPUs (Intel Xeon)."]}}